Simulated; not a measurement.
{"material": "amorphous SiO₂/largely crystalline HfO₂ with an oxide layer of 50% Al and 50% Lu", "family": "dipole layers between amorphous silica and largely crystalline hafnia", "design": {"dopant": "Al", "codopant": "Lu", "share": 50}, "added_cations_1e14_per_cm2": {"Al": 3.63, "Lu": 3.63}, "method": "Learned potentials made this structure. NEP89 quenched the two films, and PET-MAD relaxed them, and then, with every mass set to 25 u, melted the middle of the stack at 5000 K, held it at 3200 K for 4.5 ps, cooled it to 1400 K in 9 ps and then to 100 K, and relaxed it. r²SCAN at 500 eV (PAW, Γ point, dipole correction) then relaxed it for up to 12 steps, towards 0.12 eV/Å. Atoms tagged 0 stayed where the potentials put them, and those tagged 2 moved as one body. The undoped stacks' and crystalline oxides' values were calculated beforehand in the DFT code, with the same PAW files. A threshold shift is the vacuum step of a blank, which is the same stack with a layer of HfO₂, less this stack's.", "check_against_measurements": "This method missed its check: for six elements, differences between mean shifts were 0.32 V off, where 0.25 was allowed and predicting no change gives 0.44. That supports a large change's direction, and not its size. The other quantities are unchecked. Measured with Al alone, in other stacks: +40 mV for each 10¹⁴/cm² (Suarez-Segovia et al., IEEE Electron Device Letters), and +0.12 V for 0.56 nm of its oxide (Zheng et al., IEEE Transactions on Electron Devices, 2022). No measured shift was compared for Lu.", "limits": "There is no silicon channel, gate metal or fixed charge, and the layer was put at the interface by hand. The potentials have no explicit long-range electrostatics. PET-MAD's energies favour large dipoles more than r²SCAN's do, so it probably exaggerates differences between layers. The slab's free faces can set its gap. The melt's height is fixed by an assumed volume for each oxide, which the added thickness mostly repeats.", "note": "This is one small glass. Its step scatters from glass to glass by 0.6 to 1.2 V, depending on the layer, so only the mean of many is a prediction. A state's shares are as the DFT code divides it among the atoms, and another division would give other shares.", "zero_of_the_shifts": "The blank only adds HfO₂ to HfO₂, which should shift nothing, yet its vacuum step lies 0.26 ± 0.05 V from that of the stack with no layer, for an unknown cause. So the zero of these shifts is unsure by about that much, and those from the blank were mostly more negative than the measured ones. This layer's mean shift is negative from the blank and positive from the stack with no layer, so the calculation doesn't show which way it moves a threshold.", "threshold_shift_of_all_cells_V": {"mean": -0.135, "standard_error": 0.084, "cells": 128, "mean_from_the_stack_with_no_layer": 0.13}, "r2SCAN": {"vacuum_step_hafnia_less_silica_eV": -1.759, "slab_gap_eV": 4.08, "highest_filled_state_shares": {"O": 0.9, "Si": 0.02, "Hf": 0.0, "Lu": 0.07, "Al": 0.01}, "lowest_empty_state_shares": {"O": 0.4, "Si": 0.0, "Hf": 0.6, "Lu": 0.0, "Al": 0.0}, "threshold_shift_V": 0.469, "largest_force_left_eV_per_angstrom": 0.067, "dopants": {"Al": {"effective_coordination_number": 4.03, "oxygen_bond_angstrom": 1.787, "share_of_its_oxygens_on_Si": 0.53, "share_of_its_oxygens_on_Hf": 0.27}, "Lu": {"effective_coordination_number": 4.46, "oxygen_bond_angstrom": 2.153, "share_of_its_oxygens_on_Si": 0.65, "share_of_its_oxygens_on_Hf": 0.24}}, "Si_O_Si_bridges": 41, "oxygens_on_one_Si": 14, "O_O_bonds": 0}, "structure_from_the_learned_potentials": {"cell_angstrom": [10.5, 10.5, 29.0], "elements": "O Si O Si O O O Si Si Si Si O O O O O O O Si O O O O O O O O Si Si O O O Si Si Si Si O O O O O Si O Si Si O O Si O O O Si Si Si O O Si O O O O O O O O O O Si Si O O Si O O O Hf Hf O O O O Hf Hf O O Hf O O O Hf Hf O Hf O O O O O O Hf Hf Hf O Hf Hf O O O O O O O O O Hf Hf Hf O O O O Hf Hf O O O Hf O O Hf O Hf Hf O Hf O O O O Hf O O O O O Lu O O Al O Al Al O O Lu Lu O O Lu O Al O O O", "tags": "00011100100010000111001100100010110000110000111000011111110011111011111012211122112222122111112111222211121111111112222122222211112121212212222211111111111111111111", "positions_angstrom": [[5.39, 8.342, 5.892], [2.246, 3.444, 5.975], [2.34, 6.485, 7.96], [3.475, 8.825, 11.047], [9.058, 5.342, 10.737], [7.684, 2.67, 12.128], [1.194, 2.421, 5.258], [0.856, 8.887, 6.474], [7.589, 5.309, 9.915], [4.861, 2.137, 6.59], [2.404, 6.354, 6.33], [0.125, 1.775, 7.583], [8.751, 1.138, 16.881], [1.341, 10.381, 6.036], [5.27, 7.155, 8.207], [6.27, 3.005, 6.602], [5.158, 4.375, 8.45], [3.432, 3.853, 10.155], [1.883, 1.048, 11.206], [6.328, 0.52, 12.158], [3.773, 2.955, 5.683], [7.704, 4.504, 8.486], [2.932, 7.955, 16.076], [2.577, 2.333, 11.97], [3.962, 6.274, 5.962], [1.108, 8.76, 8.071], [2.384, 7.935, 10.23], [6.443, 4.4, 7.455], [5.823, 9.786, 6.505], [7.312, 9.922, 5.916], [7.986, 1.152, 10.092], [1.628, 7.661, 5.735], [2.603, 3.877, 11.552], [4.39, 4.144, 13.926], [0.986, 2.712, 8.563], [5.941, 8.342, 9.063], [6.418, 5.698, 6.463], [5.719, 9.681, 8.134], [2.98, 10.391, 10.927], [0.123, 10.305, 15.196], [4.353, 1.982, 8.141], [0.433, 1.247, 6.079], [5.031, 0.62, 6.032], [8.786, 10.09, 6.469], [9.151, 0.337, 15.534], [4.885, 8.532, 10.319], [3.414, 8.307, 12.556], [1.553, 7.498, 8.973], [9.752, 8.802, 6.206], [9.444, 0.815, 5.617], [1.853, 4.984, 5.64], [2.38, 2.486, 15.612], [0.115, 5.133, 10.224], [6.979, 4.076, 12.546], [0.705, 0.595, 12.192], [0.878, 9.274, 18.087], [6.837, 1.606, 11.106], [5.659, 2.403, 10.327], [0.121, 3.906, 9.21], [8.699, 10.322, 8.084], [7.239, 9.11, 9.89], [7.23, 6.845, 9.696], [4.996, 5.52, 14.57], [0.315, 6.612, 9.589], [1.459, 1.728, 9.766], [2.088, 3.343, 7.574], [1.221, 4.738, 11.353], [8.473, 10.173, 9.648], [4.613, 3.109, 9.31], [6.625, 4.814, 11.146], [7.599, 4.934, 13.728], [5.295, 6.881, 6.605], [0.875, 0.455, 20.101], [7.824, 0.58, 23.738], [7.495, 9.33, 21.925], [4.626, 5.88, 19.626], [7.459, 0.423, 18.282], [0.818, 7.561, 20.053], [10.264, 0.584, 23.687], [4.967, 9.336, 21.728], [8.894, 0.663, 19.65], [2.186, 4.209, 18.292], [1.133, 4.079, 22.214], [2.573, 4.078, 23.74], [5.014, 7.584, 23.687], [8.969, 5.83, 23.314], [6.167, 4.108, 20.035], [7.823, 4.079, 23.742], [2.246, 2.329, 21.926], [10.186, 2.281, 19.689], [7.406, 7.512, 18.29], [3.922, 3.09, 15.078], [7.254, 4.279, 18.283], [1.868, 3.788, 16.375], [2.574, 0.578, 23.74], [7.672, 7.938, 13.068], [0.908, 5.922, 18.061], [1.121, 2.278, 18.306], [7.496, 2.331, 21.926], [3.718, 5.829, 23.315], [3.719, 9.328, 23.313], [6.383, 4.081, 22.215], [6.562, 4.034, 16.262], [10.061, 5.856, 19.541], [10.003, 9.206, 19.592], [2.246, 9.33, 21.925], [3.575, 4.093, 19.924], [5.647, 1.185, 15.722], [6.039, 5.91, 18.196], [8.892, 3.738, 19.315], [3.397, 5.829, 17.981], [8.574, 5.84, 18.022], [5.629, 3.351, 13.231], [0.834, 4.149, 20.057], [4.822, 2.429, 19.603], [1.132, 0.58, 22.214], [8.969, 2.33, 23.315], [10.264, 4.085, 23.684], [10.218, 2.337, 21.73], [8.804, 7.504, 19.833], [7.824, 7.579, 23.739], [1.133, 7.58, 22.212], [8.969, 9.329, 23.314], [2.573, 7.578, 23.738], [10.217, 9.339, 21.728], [10.217, 5.838, 21.728], [4.763, 9.382, 19.615], [3.572, 7.647, 19.694], [5.974, 9.434, 17.877], [2.283, 7.578, 17.99], [2.246, 5.828, 21.925], [2.029, 0.455, 18.334], [6.383, 7.58, 22.214], [3.597, 0.79, 19.623], [6.382, 0.579, 22.213], [3.416, 9.442, 18.043], [7.496, 5.829, 21.928], [10.264, 7.585, 23.684], [6.134, 7.727, 19.994], [3.718, 2.329, 23.316], [4.968, 2.335, 21.731], [5.013, 4.084, 23.686], [5.014, 0.581, 23.686], [4.967, 5.838, 21.73], [4.056, 2.985, 17.766], [4.434, 9.924, 16.224], [2.762, 1.063, 16.407], [7.842, 9.91, 15.144], [0.329, 0.988, 13.83], [6.138, 0.536, 20.034], [6.75, 5.466, 15.193], [5.33, 2.707, 16.557], [3.315, 4.647, 12.827], [6.422, 2.289, 18.113], [8.464, 7.836, 11.242], [3.864, 7.404, 14.301], [7.199, 7.032, 15.868], [9.069, 1.432, 14.247], [6.935, 1.217, 13.986], [1.456, 2.167, 14.378], [7.133, 8.351, 14.636], [8.55, 9.185, 18.039], [9.581, 9.448, 10.531], [5.382, 8.755, 14.745]]}, "structure_after_r2SCAN": {"cell_angstrom": [10.5, 10.5, 29.0], "elements": "O Si O Si O O O Si Si Si Si O O O O O O O Si O O O O O O O O Si Si O O O Si Si Si Si O O O O O Si O Si Si O O Si O O O Si Si Si O O Si O O O O O O O O O O Si Si O O Si O O O Hf Hf O O O O Hf Hf O O Hf O O O Hf Hf O Hf O O O O O O Hf Hf Hf O Hf Hf O O O O O O O O O Hf Hf Hf O O O O Hf Hf O O O Hf O O Hf O Hf Hf O Hf O O O O Hf O O O O O Lu O O Al O Al Al O O Lu Lu O O Lu O Al O O O", "tags": "00011100100010000111001100100010110000110000111000011111110011111011111012211122112222122111112111222211121111111112222122222211112121212212222211111111111111111111", "positions_angstrom": [[5.39, 8.342, 5.892], [2.246, 3.444, 5.975], [2.34, 6.485, 7.96], [3.49, 8.856, 11.018], [9.058, 5.336, 10.724], [7.722, 2.754, 12.035], [1.194, 2.421, 5.258], [0.856, 8.887, 6.474], [7.604, 5.357, 9.877], [4.861, 2.137, 6.59], [2.404, 6.354, 6.33], [0.125, 1.775, 7.583], [8.83, 1.33, 16.754], [1.341, 10.381, 6.036], [5.27, 7.155, 8.207], [6.27, 3.005, 6.602], [5.158, 4.375, 8.45], [3.389, 3.905, 10.098], [1.968, 1.074, 11.173], [6.33, 0.616, 12.148], [3.773, 2.955, 5.683], [7.704, 4.504, 8.486], [3.03, 8.167, 16.049], [2.677, 2.355, 11.937], [3.962, 6.274, 5.962], [1.108, 8.76, 8.071], [2.385, 7.963, 10.222], [6.443, 4.4, 7.455], [5.823, 9.786, 6.505], [7.312, 9.922, 5.916], [7.92, 1.219, 10.011], [1.628, 7.661, 5.735], [2.623, 3.904, 11.526], [4.469, 4.267, 13.847], [0.986, 2.712, 8.563], [5.941, 8.342, 9.063], [6.418, 5.698, 6.463], [5.719, 9.681, 8.134], [3.063, 10.431, 10.846], [0.202, 10.42, 15.139], [4.353, 1.982, 8.141], [0.433, 1.247, 6.079], [5.031, 0.62, 6.032], [8.786, 10.09, 6.469], [9.232, 0.469, 15.445], [4.899, 8.49, 10.332], [3.388, 8.411, 12.546], [1.553, 7.498, 8.973], [9.752, 8.802, 6.206], [9.444, 0.815, 5.617], [1.853, 4.984, 5.64], [2.472, 2.652, 15.539], [0.117, 5.124, 10.232], [7.044, 4.167, 12.473], [0.814, 0.616, 12.176], [1.006, 9.506, 18.004], [6.818, 1.681, 11.067], [5.606, 2.473, 10.352], [0.121, 3.906, 9.21], [8.699, 10.322, 8.084], [7.229, 9.15, 9.908], [7.288, 6.893, 9.61], [5.084, 5.653, 14.465], [0.325, 6.613, 9.612], [1.495, 1.75, 9.756], [2.088, 3.343, 7.574], [1.205, 4.719, 11.374], [8.436, 10.23, 9.642], [4.578, 3.128, 9.293], [6.615, 4.908, 11.1], [7.69, 5.029, 13.639], [5.295, 6.881, 6.605], [1.029, 0.676, 20.018], [7.991, 0.797, 23.643], [7.663, 9.547, 21.83], [4.78, 6.076, 19.54], [7.584, 0.618, 18.18], [0.988, 7.776, 19.94], [10.432, 0.802, 23.592], [5.134, 9.554, 21.634], [9.052, 0.88, 19.519], [2.335, 4.415, 18.195], [1.301, 4.297, 22.119], [2.74, 4.296, 23.645], [5.181, 7.802, 23.592], [9.137, 6.047, 23.219], [6.33, 4.318, 19.941], [7.991, 4.297, 23.647], [2.414, 2.547, 21.831], [10.334, 2.496, 19.598], [7.556, 7.702, 18.203], [4.016, 3.23, 15.014], [7.398, 4.474, 18.177], [1.979, 3.974, 16.287], [2.741, 0.796, 23.645], [7.769, 8.015, 13.033], [1.045, 6.12, 17.966], [1.268, 2.486, 18.222], [7.663, 2.549, 21.832], [3.886, 6.047, 23.22], [3.886, 9.546, 23.218], [6.551, 4.299, 22.12], [6.669, 4.207, 16.171], [10.206, 6.049, 19.439], [10.14, 9.426, 19.496], [2.413, 9.547, 21.83], [3.724, 4.296, 19.848], [5.756, 1.345, 15.684], [6.184, 6.105, 18.103], [9.041, 3.943, 19.214], [3.537, 6.042, 17.91], [8.716, 6.036, 17.93], [5.706, 3.458, 13.184], [0.99, 4.359, 19.965], [4.971, 2.644, 19.522], [1.3, 0.797, 22.119], [9.137, 2.548, 23.22], [10.432, 4.303, 23.589], [10.386, 2.554, 21.635], [8.968, 7.707, 19.737], [7.992, 7.797, 23.644], [1.301, 7.798, 22.117], [9.136, 9.547, 23.219], [2.741, 7.796, 23.643], [10.385, 9.556, 21.633], [10.384, 6.056, 21.633], [4.92, 9.585, 19.534], [3.734, 7.844, 19.643], [6.106, 9.626, 17.784], [2.407, 7.785, 17.976], [2.413, 6.046, 21.83], [2.177, 0.666, 18.27], [6.55, 7.797, 22.119], [3.761, 1.007, 19.54], [6.55, 0.797, 22.118], [3.544, 9.638, 18.002], [7.664, 6.046, 21.833], [10.432, 7.802, 23.59], [6.298, 7.935, 19.904], [3.886, 2.546, 23.221], [5.136, 2.553, 21.636], [5.181, 4.301, 23.592], [5.182, 0.799, 23.591], [5.134, 6.056, 21.635], [4.189, 3.204, 17.686], [4.55, 10.077, 16.158], [2.878, 1.247, 16.343], [7.918, 10.038, 15.078], [0.428, 1.094, 13.78], [6.306, 0.733, 19.947], [6.849, 5.615, 15.082], [5.446, 2.882, 16.481], [3.365, 4.708, 12.762], [6.545, 2.485, 18.028], [8.537, 7.877, 11.191], [3.901, 7.526, 14.279], [7.299, 7.168, 15.782], [9.168, 1.536, 14.136], [7.016, 1.345, 13.927], [1.524, 2.304, 14.329], [7.204, 8.487, 14.57], [8.682, 9.385, 17.955], [9.566, 9.573, 10.551], [5.456, 8.875, 14.672]]}, "run_times": ["melt and quench of 2 cells with the learned potential PET-MAD, 64 runs (164 atoms): 1,995 to 9,779 s each on 4 vCPUs (AMD EPYC, Intel Xeon).", "r²SCAN relaxation, 128 runs (164 atoms): 112 to 1,323 s each on 16 vCPUs (AMD EPYC, Intel Xeon).", "HSE06 single point, 4 runs (164 atoms): 465 to 847 s each on 16 vCPUs (AMD EPYC, Intel Xeon)."]}